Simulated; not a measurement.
{"formula": "HfGe", "space_group": "Fm-3m", "property": "surface energy and work function", "of": {"face": "(1 0 0)", "termination": "HfGe, with HfGe at 2.71 Å beneath it as cut"}, "method": {"name": "r²SCAN on a slab", "program": "dft", "known_error": "In our r²SCAN tests, work functions were 0.2 eV too low on average and up to 0.7 (37 faces of 16 crystals), and five elements' mean surface energies within 21% of measurement; compounds' are untested."}, "notes": ["The surface stress is rough: in our test on one face of a metal, it went from 0.8 to 1.9 N/m with the mesh and the thickness.", "The cut breaks 13.6 Hf–Ge (2.71 Å) bonds per nm², for the two new faces together.", "The slab is bare and stoichiometric. A learned potential (PET-OMat) chose its cut and starting positions, from which r²SCAN relaxed it. A reconstruction may have been missed, and no other thickness was tried.", "The values leave out spin–orbit coupling."], "structure": {"cell": {"a": 5.417}, "sites": [["Hf", "4a", 0, 0, 0], ["Ge", "4b", 0.5, 0.5, 0.5]], "relaxed_in": "r²SCAN", "starting_structure": "a calculated one from the Open Quantum Materials Database", "slab": {"atoms": 12, "thickness_A": 16.3, "surface_cell": {"a": 3.83, "b": 3.83, "gamma": 90.0}}}, "values": {"surface_energy_J_per_m2": 1.0, "work_function_eV": 4.4, "tensile_surface_stress_averaged_over_directions_N_per_m": 2.7, "outer_atoms_move_out_from_slab_middle_A": {"Hf": -0.14, "Ge": 0.17}}, "ground_state": {"method": "r²SCAN", "program": "dft", "energy_above_hull_meV_per_atom": 6, "magnetic_order": "none"}, "run_times": {"this_property": ["The learned potential PET-OMat, first guess at the structure, which DFT may not use (2 atoms): 8 s on 4 vCPUs (AMD EPYC).", "The learned potential PET-OMat, screening and relaxations of candidate slabs, 3 runs (at most 112 atoms): from 33 s (1 face) to 47 s (7 faces) on 16 vCPUs (AMD EPYC), summing to 1.9 min.", "r²SCAN relaxation in a fixed cell, 5 runs (cell with vacuum): from 11 s (12 atoms, 100 k-points, 6 steps) to 45 s (20 atoms, 60 k-points, 6 steps) on 16 vCPUs (AMD EPYC), summing to 2.4 min.", "r²SCAN single point, 5 runs: from 34 s (2 atoms, 5,400 k-points) to 80 s (4 atoms, 2,835 k-points) on 4 vCPUs (AMD EPYC), summing to 4.8 min.", "r²SCAN single point, 4 runs (cell with vacuum): from 21 s (16 atoms, 150 k-points) to 51 s (32 atoms, 80 k-points) on 16 vCPUs (AMD EPYC), summing to 2.5 min.", "Together these used 2.2 vCPU-hours.", "These runs were for 5 cuts of its faces together."]}}